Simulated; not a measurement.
{"formula": "NaAg2SnF8", "space_group": "P2/m", "property": "magnetic ordering temperature, exchange couplings and magnons", "method": {"name": "r²SCAN+rVV10 fit to collinear orders' energies, with a classical Monte Carlo", "program": "The DFT code and UppASD 6.0.2", "known_error": "Our tests had too few crystals with such spins to give its error."}, "notes": ["The couplings are from the energies of collinear orders, with the relaxed crystal held. 20 runs were made, in cells of up to 24 atoms. The k-meshes have 54 to 108 points.", "The Curie–Weiss temperature is much rougher than an ordering temperature, and can have the wrong sign where couplings compete.", "A coupling's neighbours are the number of such pairs that an atom of its first site has, on average.", "With the same couplings, quantum spins S would have mean-field and Curie–Weiss temperatures (S + 1)/S times as large as these classical ones.", "The values leave out spin–orbit coupling.", "The remaining notes are on the crystal's structure and ground state.", "r²SCAN+rVV10 can choose the wrong magnetic order, or give one to a crystal that really has none."], "caution": "The crystal's structure or ground state is in some doubt; see the notes after the results.", "structure": {"cell": {"a": 4.796, "b": 7.002, "c": 5.258, "beta": 96.38}, "sites": [["Na", "1a", 0, 0, 0], ["Ag", "2l", 0.5, 0.2464, 0.5], ["Sn", "1b", 0, 0.5, 0], ["F", "2m", 0.3851, 0, 0.2637], ["F", "2n", 0.364, 0.5, 0.2301], ["F", "4o", 0.1212, 0.2929, 0.7858]], "relaxed_in": "r²SCAN+rVV10", "starting_structure": "a calculated one from the Alexandria database"}, "values": {"neel_temperature_K": null, "mean_field_temperature_K": null, "curie_weiss_temperature_K": 237, "model_keeps_the_order": true, "magnon_bandwidth_meV": null, "mean_spins_with_what_they_induce_μB": {"Ag": 0.5}, "chief_couplings": [{"pair": "Ag–Ag", "distance_Å": 3.45, "neighbours": 1, "spins": "parallel", "J_meV": 63.3}, {"pair": "Ag–Ag", "distance_Å": 3.55, "neighbours": 1, "spins": "opposed", "J_meV": 5.6}, {"pair": "Ag–Ag", "distance_Å": 7.0, "neighbours": 2, "spins": "opposed", "J_meV": -3.9}]}, "ground_state": {"method": "r²SCAN+rVV10", "program": "dft", "energy_above_hull_meV_per_atom": 51, "magnetic_order": "antiferromagnetic"}, "notes_on_the_results": {"notes": ["They are fitted to E = −Σ J e·e over pairs of unit vectors, so a positive J favours parallel spins. There are 10 couplings, out to 7.0 Å, which take in those of longer bonds. Of the couplings, 7 are too small to tell from none, and taken as none. The fit misses the energies by 0.08 meV per spin, where those energies span 71 meV per spin. Divalent silver is like divalent copper, for which KCuF₃ came out over four times too warm, and it has hardly been tested here.", "All of one atom's couplings add up to: Ag +65.4 meV. In such a sum each counts as positive where it favours this order. In the model, parallel spins lie 2.1 meV per spin above this order, with the structure held.", "In the model this order is stable against every small turn, so no spiral, canting or other order lies lower.", "In a classical Monte Carlo (UppASD) it is disordered even at a twenty-fifth of the 253 K of mean field, so no ordering temperature or magnons are given. Its couplings of over a twentieth of the strongest join the spins only into chains.", "The remaining notes are on the crystal's structure and ground state.", "The crystal's relaxation moved far from the starting structure.", "Where a spin is spread over several atoms, as here, the gap in r²SCAN+rVV10 was typically about half of HSE06's in our tests."]}, "run_times": {"this_property": ["r²SCAN+rVV10 single point, 24 runs (spin-polarised): from 6 s (24 atoms, 60 k-points) to 25 s (12 atoms, 108 k-points) on 16 vCPUs, summing to 5.8 min.", "UppASD, classical Heisenberg Monte Carlo temperature scan with the model's ground state and spin waves (4 spins and 8 couplings per cell, supercells of some thousands of spins): 7 s on 16 vCPUs (AMD EPYC).", "Together these used 94 vCPU-minutes."]}}